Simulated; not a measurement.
{"formula": "ZrTa2P", "space_group": "Cmcm", "property": "orbital make-up of the electronic states", "method": {"name": "r²SCAN, with Löwdin's projections of the states", "program": "our DFT code", "known_error": "In our tests on 61 crystals, our DFT code and VASP agreed within 0.05 eV on a centre and 1 point on a share nine times in ten, but another choice of orbitals often changes a share by 10 to 60% of itself, and typically moves a centre by 0.1 eV, or by 0.3 for an early metal's d and 0.7 for a metal's p."}, "notes": ["Our DFT code projects the states on free atoms' orbitals, made orthogonal by Löwdin's method, and our own script averages over energy, so counts and shares are approximate.", "A shell's centre is the mean energy of the middle 80% of its filled states, over all its element's atoms, and its marks are the means around their 10% and 90% points. Its count includes its share of the bonds, so a formally empty shell has one too.", "Energies are from the Fermi level, and states are counted down to −17 eV. A shell may have gaps between its marks, so its centre is a mean and needn't be a level. Weight in a distant band can pull a mark far out, and the centre too.", "Densities of states are of both spins, and are converged to about 5%, except beside narrow peaks and in dips. Those at the Fermi level are averaged over about 0.1 eV, so beside a steep edge they take in its tail.", "The rest of the states lies in shells that aren't named, such as most elements' outer s, or in no orbital, as between the atoms. Most metals' empty p shells aren't projected on, so their neighbours' counts and shares take in part of that weight.", "These states are calculated without spin–orbit coupling, which would split Ta 5d."], "values": {"filled_shells": {"Zr 4d": {"electrons_per_atom": 3.1, "centre_eV": -2.0, "lower_mark_eV": -5.5, "upper_mark_eV": -0.6}, "Ta 5d": {"electrons_per_atom": 4.1, "centre_eV": -2.24, "lower_mark_eV": -6.0, "upper_mark_eV": -0.6}, "P 3p": {"electrons_per_atom": 3.6, "centre_eV": -4.99, "lower_mark_eV": -6.6, "upper_mark_eV": -2.3}}, "states_at_the_fermi_level_per_eV_per_atom": 0.41, "mean_states_per_eV_per_atom_in_ranges_from_the_fermi_level": {"−1.5 to 0 eV": 0.86, "−0.3 to 0 eV": 0.42, "0 to 0.3 eV": 0.35, "0 to 1.5 eV": 0.5}, "shares_at_the_fermi_level_percent": {"Ta 5d": 64, "Zr 4d": 26, "P 3p": 2, "the rest": 7}, "states_at_the_fermi_level_per_eV_per_atom_of_its_element": {"Zr 4d": 0.43, "Ta 5d": 0.53, "P 3p": 0.034}}, "structure": {"cell": {"a": 3.531, "b": 9.943, "c": 7.958}, "sites": [["Zr", "4c", 0, 0.0425, 0.25], ["Ta", "8f", 0, 0.3516, 0.0536], ["P", "4c", 0, 0.7556, 0.25]], "relaxed_in": "r²SCAN", "starting_structure": "a calculated one from the Alexandria database"}, "ground_state": {"method": "r²SCAN", "program": "our DFT code", "energy_above_hull_meV_per_atom": 33, "magnetic_order": "none"}, "notes_on_the_results": {"notes": ["Within 1.5 eV of the Fermi level the density of states, per eV and atom and averaged over about 0.1 eV, is highest (1.45) at the lower end of that range. Within 1.5 eV of the Fermi level it is lowest (0.30) at +0.30 eV."]}, "run_times": {"this_property": ["Our DFT code, r²SCAN single point with density of states (8 atoms, 605 k-points, 3,600-point k-mesh for the density of states): 27 s on 16 vCPUs (AMD EPYC)."]}}